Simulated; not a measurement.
{"formula": "Nb2Fe3Ru", "space_group": "P6_3/mmc", "property": "Mössbauer parameters", "of": {"nucleus": "99Ru"}, "method": {"name": "r²SCAN", "program": "dft", "known_error": "In our tests its isomer shifts missed 11 measured ones by 0.06 mm/s on average, of a range of 1.9."}, "notes": ["The parameters are for atoms at rest. Velocities are for the γ ray of 89.4 keV. The coupling is eQVzz, for the excited level's tabulated quadrupole moment Q of +231 mb (Stone, IAEA, INDC(NDS)-0833, 2021).", "The hyperfine field rests on the calculated magnetic order, leaves out its orbital and dipolar parts, which can be as large, and isn't given as a value. In our tests on two oxides, with parallel spins, it was 0.9 and 2.9 times the measured one.", "The isomer shift is against Ru metal, from the density at the nucleus by a straight line that is fitted to the measured shifts of 11 sites. Four of those are complex ions, which we calculated in salts of our own choice. We haven't compared this nucleus's calculated couplings with measured ones.", "The gradients are those of the magnetic state, whose order, uneven filling of the orbitals or slight distortion can give a site a gradient or an asymmetry that the structure's symmetry forbids.", "The remaining notes are on the crystal's structure and ground state.", "r²SCAN puts the magnetic metals Cr, Fe and Co too low in energy beside many of their compounds, so one that has been made can seem unstable, most of all where that element is among its competing phases.", "r²SCAN can give a metal moments that are too large, or that the real one lacks, and can choose the wrong order."], "structure": {"cell": {"a": 4.896, "c": 8.168}, "sites": [["Nb", "4f", "1/3", "2/3", 0.0579], ["Fe", "6h", 0.8281, 0.6562, 0.25], ["Ru", "2a", 0, 0, 0]], "relaxed_in": "r²SCAN", "starting_structure": "a calculated one from the Alexandria database"}, "values": {"sites": {"Ru": {"isomer_shift_mm_per_s": 0.23, "quadrupole_coupling_mm_per_s": 0.03, "Vzz_1e21_V_per_m2": 0.4, "asymmetry": 0, "Vzz_axis": "along c", "contact_hyperfine_field_T": null}}}, "ground_state": {"method": "r²SCAN", "program": "dft", "energy_above_hull_meV_per_atom": 54, "magnetic_order": "antiferromagnetic"}, "notes_on_the_results": {"notes": ["At Ru the calculation gives a contact hyperfine field of zero.", "By Löwdin's projections, Ru's d orbitals hold 7.38 electrons, and dxy + dx²−y² − (dxz + dyz)/2 − dz² is 0.00, with z along the axis of Vzz. These counts move charge from anions to cations, so they compare only between sites with like neighbours, and to about 0.03 electron. A positive imbalance makes Vzz more positive, but uneven p orbitals, which aren't counted, often outweigh it."]}, "run_times": {"this_property": ["r²SCAN single point with electric field gradients, 2 runs (12 atoms, spin-polarised): 43 s (600 k-points) and 69 s (1,352 k-points) on 16 vCPUs (AMD EPYC).", "r²SCAN single point (12 atoms, 600 k-points, spin-polarised): 62 s on 16 vCPUs (AMD EPYC).", "Together these used 46 vCPU-minutes."]}}